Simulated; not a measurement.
{"formula": "AgRuVO6", "space_group": "C2/c", "property": "relaxed structure and formation energy", "method": {"name": "r²SCAN", "program": "dft", "known_error": "On oxides and halides in our tests, it missed measured formation enthalpies by 0.07 eV per atom and volumes by 1% on average. Its competing phases and elements may have used any of our builds. Put on one zero, their energies agreed within 0.13 meV per atom in nine of ten, but about one magnetic run in fifty ended in another state."}, "notes": ["A learned potential took the relaxation's first steps, and DFT finished it. No distortion of lower symmetry was looked for, except any that an order of spins or orbitals brings, so the crystal may be unstable against one.", "The hull is built from a list of measured and predicted phases of these elements, in the same method. Most of those were relaxed by a learned potential and then loosely by DFT, which in a few left the potential's cell as it was.", "In our tests the cohesive energies of 22 transition metals missed by 0.4 eV per atom on average, and a compound carries its elements' errors in proportion.", "A label such as O1 counts that element's sites, in the structure's order.", "The formation energy is relative to fcc Ag, hcp Ru, bcc V and O₂ molecules.", "Our list of phases has no other structure of this formula, so none was compared.", "Its gap is called direct or indirect in the zone of the magnetic cell, which is twice as large as the crystal's primitive cell and folds its bands.", "The calculation leaves out spin–orbit coupling, which is strong on Ru, and can change or remove the moments, and with them the order and any gap.", "r²SCAN can choose the wrong magnetic order, or give one to a crystal that really has none."], "caution": "Some of these results are doubtful; see the notes after them.", "structure": {"cell": {"a": 4.97, "b": 8.825, "c": 9.364, "beta": 91.01}, "sites": [["Ag", "4a", 0, 0, 0], ["Ru", "4e", 0, 0.3541, 0.25], ["V", "4e", 0, 0.684, 0.25], ["O", "8f", 0.1407, 0.4776, 0.8596], ["O", "8f", 0.1828, 0.17, 0.8645], ["O", "8f", 0.1987, 0.2073, 0.3591]], "relaxed_in": "r²SCAN", "before_relaxation": {"source": "a calculated one from the Alexandria database", "space_group": "P-31c", "cell": {"a": 5.105, "c": 9.607}, "sites": [["Ag", "2b", 0, 0, 0], ["Ru", "2c", "1/3", "2/3", 0.25], ["V", "2d", "2/3", "1/3", 0.25], ["O", "12i", 0.0061, 0.3781, 0.6394]]}}, "values": {"formation_energy_eV_per_atom": -1.366, "energy_above_hull_meV_per_atom": 66, "cohesive_energy_eV_per_atom": 4.8, "band_gap_eV": 0.08, "gap_is_direct": false, "least_direct_gap_eV": 0.2, "density_g_per_cm3": 5.76, "volume_Å3_per_atom": 11.41, "magnetic_order": "antiferromagnetic", "kind_of_order_is_decided_in_this_method": false, "net_moment_μB_per_formula_unit": 0.0, "dimensions_of_bonding": 3, "is_polar": false, "nearest_neighbours_Å": {"V–O": 1.84, "Ru–O": 1.91, "Ag–O": 2.17}, "neighbours": {"Ag": "6 O (2 at 2.17, 2 at 2.21 and 2 at 2.47 Å) [AgO₆ octahedron, uneven bonds, angles 87 to 93°]", "Ru": "6 O (2 at 1.91 and 4 at 1.93 Å) [RuO₆ octahedron, angles 79 to 95°]", "V": "6 O (2 at 1.84, 2 at 1.88 and 2 at 1.90 Å) [VO₆ octahedron, angles 81 to 95°]", "O1": "1 V at 1.88 Å, 1 Ru at 1.93 Å (V–O–Ru 100°) and 1 Ag at 2.21 Å", "O2": "1 V at 1.90 Å, 1 Ru at 1.93 Å (V–O–Ru 99°) and 1 Ag at 2.17 Å", "O3": "1 V at 1.84 Å, 1 Ru at 1.91 Å (V–O–Ru 101°) and 1 Ag at 2.47 Å"}, "shortest_distances_of_other_pairs_Å": {"Ru–V": 2.9, "Ag–Ru": 3.62, "Ag–V": 3.64}, "lowest_mixture_of_other_formulas": [{"formula": "AgVO3", "space_group": "Cm", "share_of_atoms": 0.556, "formation_energy_eV_per_atom": -1.854, "structure_is_from": "the Materials Project"}, {"formula": "Ru2O5", "space_group": "C2/c", "share_of_atoms": 0.389, "formation_energy_eV_per_atom": -1.031, "structure_is_from": "Alexandria"}, {"formula": "O2", "space_group": "C2/m", "share_of_atoms": 0.056, "formation_energy_eV_per_atom": -0.028, "structure_is_from": "the Materials Project"}], "energy_above_that_mixture_meV_per_atom": 66}, "notes_on_the_results": {"notes": ["The crystal's relaxation began in space group P-31c with 18 atoms in the primitive cell, and didn't keep that symmetry.", "Through its 6 O, Ag shares corners with 6 Ru and 6 V. Through its 6 O, Ru shares edges with 3 V, and corners with 6 Ag. Through its 6 O, V shares edges with 3 Ru, and corners with 6 Ag.", "The magnetic order is undecided, since the states that were compared may fill their orbitals differently.", "Against the structure on which the magnetic orders were first compared, the lowest one's relaxation strains the crystal by up to 1.6% and shifts atoms by up to 0.20 Å.", "Without a U, the gap in r²SCAN of a compound with moments on an open d shell can be several times too narrow."]}, "run_times": {"relaxation_and_ground_state": ["The learned potential PET-OMat, first guess at the structure, which DFT may not use (18 atoms): 12 s on 4 vCPUs (AMD EPYC).", "r²SCAN single point, 3 runs (18 atoms): from 14 s (48 k-points, spin-polarised) to 16 s (108 k-points, spin-polarised, light settings) on 4 vCPUs (AMD EPYC), summing to 45 s.", "r²SCAN single point, 20 runs (spin-polarised): from 8 s (18 atoms, 196 k-points, light settings) to 59 s (36 atoms, 300 k-points) on 16 vCPUs (AMD EPYC), summing to 5.4 min.", "r²SCAN relaxation, 2 runs (spin-polarised): 20 s (18 atoms, 256 k-points, 5 steps) and 58 s (36 atoms, 90 k-points, 10 steps) on 16 vCPUs (AMD EPYC).", "r²SCAN single point with band energies, 2 runs (36 atoms, 300 k-points, spin-polarised): 96 s (bands at 25 k-points) and 2.9 min (bands at 190 k-points) on 16 vCPUs (AMD EPYC).", "Together these used 3.0 vCPU-hours."]}}